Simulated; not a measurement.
{"formula": "MgNiO3", "space_group": "Pnma", "property": "spin–orbit splittings at the band edges", "method": {"name": "r²SCAN with spin–orbit coupling", "program": "dft", "known_error": "In our tests on 11 semiconductors with no atom heavier than tellurium, r²SCAN's split-off energies were typically 5% under the measured ones (in Carrier and Wei, arXiv:cond-mat/0403409), while its gaps are usually too narrow, and its spin splittings have had only one test against measurement (Sakano et al., arXiv:1205.3005)."}, "notes": ["The bands, and so the gap, were made self-consistent with spin–orbit coupling, with no atom moved.", "The crystal has an inversion, which with time reversal keeps every level twofold, so no band's spins are split.", "Coordinates of k are in the reciprocal axes of the conventional cell.", "The remaining notes are on the crystal's structure and ground state.", "In a compound of low-spin Fe, Co or Ni without moments, the gap in r²SCAN+U can be too wide as well as too narrow."], "structure": {"cell": {"a": 5.105, "b": 7.073, "c": 4.861}, "sites": [["Mg", "4c", 0.0731, 0.25, 0.4749], ["Ni", "4a", 0, 0, 0], ["O", "4c", 0.4451, 0.25, 0.6305], ["O", "8d", 0.1981, 0.5681, 0.6912]], "relaxed_in": "r²SCAN+U (U = 2.4 eV on Ni)", "starting_structure": "a guess, made by putting other elements into a known structure and scaling its cell"}, "values": {"r²SCAN_gap_without_the_coupling_eV": 0.25, "r²SCAN_gap_with_the_coupling_eV": 0.26, "valence_top_at": "zone-boundary point k = (0.5, 0, 0.5)", "conduction_bottom_at": "zone-boundary point k = (0.5, 0, 0.5)", "valence_spin_splitting_meV": 0, "valence_spin_splitting_coefficient_α_eV_Å": 0, "conduction_spin_splitting_meV": 0, "conduction_spin_splitting_coefficient_α_eV_Å": 0}, "ground_state": {"method": "r²SCAN+U", "program": "dft", "energy_above_hull_meV_per_atom": 172, "magnetic_order": "none"}, "notes_on_the_results": {"notes": ["Without the coupling, neither edge is a threefold level that lies clear of the other bands, so no split-off energy is given.", "The remaining notes are on the crystal's structure and ground state.", "Another structure of this formula, one built by analogy with a form of MgMnO₃, in space group R-3, lies 94 meV per atom below the crystal."]}, "run_times": {"this_property": ["r²SCAN single point, 2 runs (20 atoms): 8 s (72 k-points) and 17 s (216 k-points) on 4 vCPUs (AMD EPYC).", "r²SCAN single point with band energies (20 atoms, 144 k-points, bands at 143 k-points): 12 s on 16 vCPUs (AMD EPYC).", "r²SCAN single point with band energies (20 atoms, 144 k-points, bands at 8 k-points): 16 s on 4 vCPUs (AMD EPYC).", "r²SCAN+SOC single point with band energies (20 atoms, 90 k-points, with a search for the band edges over many further k-points): 13 s on 16 vCPUs (AMD EPYC).", "Together these used 9.4 vCPU-minutes."]}}